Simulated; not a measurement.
{"formula": "MnHP2O7", "space_group": "P2_1/c", "property": "surface energy and band edges", "of": {"face": "(1 0 0)", "termination": "Mn, with half a plane of O at 0.26 Å, half a plane of O at 1.02 Å and PO at 1.44 Å beneath it as cut"}, "method": {"name": "r²SCAN+U (U = 1.7 eV on Mn) on a slab, with HSE06 for the band edges that are marked so", "program": "dft", "known_error": "Magnets with a gap are untested, and on ten faces of other crystals ionisation energies were on average 0.8 eV too low in r²SCAN and 0.4 eV off in HSE06, and up to 1.7 and 1.1 too low. No slab in those tests had a U."}, "notes": ["The slab was started in the crystal's magnetic order, and no other was tried at the face.", "The moments are sizes, for each element's outermost atoms, however deep those lie. Each is within a sphere whose radius is about 0.4 of its atom's shortest bond, so a change in that bond at the face changes the value by that alone.", "The cut isn't flat, but goes round some atoms.", "The cut breaks 11.0 Mn–O (1.90 to 2.13 Å) bonds per nm², for the two new faces together.", "The slab is bare and stoichiometric. A learned potential (PET-OMat) chose its cut and starting positions, from which r²SCAN+U relaxed it, with its middle held. A reconstruction may have been missed.", "The remaining notes are on the crystal's structure and ground state.", "In our tests on oxides, the gap in r²SCAN with a U missed measured ones by 0.5 eV on average, and was about as often too wide as too narrow.", "r²SCAN+U can choose the wrong magnetic order, or give one to a crystal that really has none."], "caution": "Some of these results are doubtful; see the notes after them.", "structure": {"cell": {"a": 4.943, "b": 12.65, "c": 8.598, "beta": 113.48}, "sites": [["Mn", "4e", 0.133, 0.1265, 0.0059], ["H", "4e", 0.4835, 0.1708, 0.609], ["P", "4e", 0.1777, 0.6762, 0.2415], ["P", "4e", 0.4024, 0.0377, 0.7516], ["O", "4e", 0.0762, 0.1499, 0.2084], ["O", "4e", 0.0915, 0.7486, 0.5929], ["O", "4e", 0.1904, 0.0999, 0.8035], ["O", "4e", 0.254, 0.5694, 0.1652], ["O", "4e", 0.3065, 0.5123, 0.5974], ["O", "4e", 0.4534, 0.0916, 0.6063], ["O", "4e", 0.4586, 0.709, 0.388]], "relaxed_in": "r²SCAN+U (U = 1.7 eV on Mn)", "starting_structure": "a measured one from the Crystallography Open Database", "slab": {"atoms": 264, "thickness_A": 27.2, "surface_cell": {"a": 8.6, "b": 12.65, "gamma": 90.0}}}, "values": {"surface_energy_J_per_m2": 0.52, "ionisation_energy_eV": 7.78, "electron_affinity_eV": 5.62, "ionisation_energy_hse06_eV": 8.72, "electron_affinity_hse06_eV": 4.96, "gap_at_face_eV": 2.16, "tensile_surface_stress_averaged_over_directions_N_per_m": -0.4, "outer_atoms_move_out_from_slab_middle_A": {"Mn": -1.05}, "moment_within_spheres_of_topmost_atoms_μB": {"Mn": 3.27}, "their_moment_within_spheres_in_the_crystal_μB": {"Mn": 3.32}}, "ground_state": {"method": "r²SCAN+U", "program": "dft", "energy_above_hull_meV_per_atom": 0, "magnetic_order": "antiferromagnetic"}, "notes_on_the_results": {"notes": ["Relaxing forms new H–O bonds of 1.04 Å.", "It moves Mn atoms by up to 1.3 Å, so the values are of a face that has rearranged, and may no longer end as it was cut.", "In HSE06 the crystal and the slab may have their open shells in different states, so its band edges are less sure.", "In the slab's middle, the orbitals that have a U started from the crystal's own filling. Near its faces they went on from a thinner slab's, which had started from that too. The free atoms were slightly shaken. Some or all of the outer Mn ions ended in another filling than the crystal's. The outer ions' other fillings weren't searched, and one may lie lower."]}, "run_times": {"this_property": ["The learned potential PET-OMat, first guess at the structure, which DFT may not use (88 atoms): 26 s on 4 vCPUs (AMD EPYC).", "The learned potential PET-OMat, screening and relaxations of candidate slabs, 6 runs: from 8 s (at most 96 atoms) to 14 min (at most 200 atoms, 4 faces) on 16 vCPUs (Intel Xeon), summing to 33 min.", "r²SCAN+U relaxation in a fixed cell, 10 runs (spin-polarised): from 4.0 min (88 atoms, 24 k-points, 7 steps) to 44 min (176 atoms, 4 k-points, cell with vacuum, 35 steps) on 16 vCPUs, summing to 2.7 h.", "r²SCAN+U single point, 14 runs (spin-polarised): from 41 s (88 atoms, 18 k-points) to 19 min (264 atoms, 6 k-points, cell with vacuum) on 16 vCPUs (Intel Xeon), summing to 94 min.", "r²SCAN+U single point with band energies, 4 runs (spin-polarised): from 31 s (88 atoms, 8 k-points, bands at 1 k-point) to 32 min (264 atoms, 6 k-points, bands at 17 k-points, cell with vacuum) on 16 vCPUs (Intel Xeon), summing to 84 min.", "HSE06 single point with band energies (88 atoms, 4 k-points, bands at 1 k-point, spin-polarised): 1.7 min on 32 vCPUs (Intel Xeon).", "HSE06 single point, 3 runs (176 atoms, 2 k-points, spin-polarised, cell with vacuum): 3.5 to 4.7 h each on 32 vCPUs (Intel Xeon), summing to 12 h.", "Together these used 475 vCPU-hours.", "These runs were for 4 cuts of its faces together."]}}